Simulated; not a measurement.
{"formula": "ScMnP", "space_group": "P-62m", "property": "magnetocrystalline anisotropy and orbital moments", "method": {"name": "r²SCAN with spin–orbit coupling, in the projected form, by second variation, summed by tetrahedra, without the spins' canting", "program": "dft", "known_error": "On 20 ferromagnetic metals in our tests, given their measured structures and orders, it had the measured easy direction for 16 and the anisotropy constant within a factor of two for 10, but another order can reverse its sign. r²SCAN has no unique form for spins that can tilt. On 60 random magnets with small cells, in the DFT code but with smearing, older PAW data and coarser k-meshes, the spin–orbit part in its multicollinear form, which we trust less, differed from the projected form's by a median of 21%, and had the other sign for 6."}, "notes": ["The anisotropy field is 2K/M, the magnetic hardness is √(K/μ₀M²), and the bound on the energy product is for a coercivity as large as that field.", "The anisotropy is for 0 K, and includes the dipolar energy. We haven't tested the orbital moments against measurements.", "The remaining notes are on the crystal's structure and ground state.", "r²SCAN can give a metal moments that are too large, or that the real one lacks, and can choose the wrong order.", "r²SCAN's large moments on Mn made several metals' volumes over 5% too large in our tests."], "values": {"anisotropy_constant_MJ_per_m3": 0.013, "anisotropy_energy_meV_per_magnetic_atom": 0.0039, "easy_axis": "c", "direction_is_clear_of_the_k_point_error": true, "anisotropy_field_T": 0.046, "magnetic_hardness_parameter": 0.18, "bound_on_the_energy_product_kJ_per_m3": 25, "spin_magnetisation_T": 0.73, "orbital_moments_μB": {"spins along c": {"Sc": -0.004, "Mn": 0.013}, "spins along a": {"Sc": -0.005, "Mn": 0.012}}}, "structure": {"cell": {"a": 6.574, "c": 3.694}, "sites": [["Sc", "3f", 0.4067, 0, 0], ["Mn", "3g", 0.7558, 0, 0.5], ["P", "1a", 0, 0, 0], ["P", "2d", "1/3", "2/3", 0.5]], "relaxed_in": "r²SCAN", "starting_structure": "a calculated one from the Alexandria database"}, "ground_state": {"method": "r²SCAN", "program": "dft", "energy_above_hull_meV_per_atom": 24, "magnetic_order": "ferromagnetic"}, "notes_on_the_results": {"notes": ["Spin–orbit coupling is added to the collinear state by second variation. In r²SCAN the spin moments within atomic spheres are Sc −0.27, Mn 3.30 μB.", "The easy axis is c. Spins at right angles to it, along a, cost 0.0039 meV per magnetic atom more, so K = 0.0135 MJ/m³, to within about 0.0024 from the k-points and how they are summed.", "In meV per magnetic atom, the energy along a less that along c is made of +0.0208 from spin–orbit coupling in second variation with smearing, −0.0008 from removing the smearing and −0.0162 from the dipolar fields between the atoms (without a sample's shape). Half the change in each element's spin–orbit energy is Sc −0.0059, Mn +0.0293, P −0.0031. That splits what two elements cause together equally between them, and would add up to the first part if second order were exact.", "Orbital moments are means over a site's atoms, projected on orthogonalised (Löwdin) atomic orbitals, in second variation, and positive where parallel to the atom's spin.", "The dipolar part is summed over the spin density of the run without spin–orbit coupling. It leaves out each atom's field on itself, taking an atom to be all the points that lie nearest to it. With touching spheres as the atoms, it would be −0.0160 meV per magnetic atom, in place of −0.0162.", "In its projected form, r²SCAN sees the spin density only along the direction that is being tested, so a tilt of the spins away from that direction has no exchange field. Symmetry lets the spins cant when they lie along some of these directions. The projected form leaves out the energy of that canting, which can exceed the whole anisotropy, and reverse its sign.", "The finest k-mesh has 2,880 points. The directions' energies are summed on it by tetrahedra, which have no smearing but converge more slowly with the k-mesh. The density, the spin and orbital moments and the elements' shares have a Gaussian smearing of 0.1 eV. The PAW data and the cutoff, of 528 eV, are the defaults of the DFT code."]}, "run_times": {"this_property": ["r²SCAN single point (9 atoms, 360 k-points, spin-polarised): 37 s on 4 vCPUs (Intel Xeon).", "NumPy and SciPy, dipolar sum over the spin density: 6 s on 4 vCPUs (Intel Xeon).", "r²SCAN single point with force-theorem magnetic anisotropy, continued from the converged state (9 atoms, 360 k-points, 2,880-point k-mesh for the non-self-consistent bands, spin-polarised): 4.0 min on 4 vCPUs (Intel Xeon).", "Together these used 19 vCPU-minutes."]}}